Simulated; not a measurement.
{"formula": "LiNbFeSi", "space_group": "F-43m", "property": "band gap", "method": {"name": "HSE06, without phonons or spin–orbit coupling, but for the values that name the coupling", "program": "dft", "known_error": "In our tests on eight compounds of Cr, Fe, Co or Ni without moments, HSE06's gap was always wider than the measured one, by 0.5 to 2.3 eV, about as much as it lay above plain r²SCAN's."}, "notes": ["The remaining notes are on the crystal's structure and ground state.", "r²SCAN puts the magnetic metals Cr, Fe and Co too low in energy beside many of their compounds, so one that has been made can seem unstable, most of all where that element is among its competing phases."], "values": {"band_gap_eV": 1.07, "gap_type": "indirect", "valence_top_at": "L", "conduction_bottom_at": "X", "least_direct_gap_eV": 1.9, "least_direct_gap_at": "X", "band_gap_with_spin_orbit_eV": 1.06}, "structure": {"cell": {"a": 5.789}, "sites": [["Li", "4a", 0, 0, 0], ["Nb", "4c", 0.25, 0.25, 0.25], ["Fe", "4b", 0.5, 0.5, 0.5], ["Si", "4d", 0.75, 0.75, 0.75]], "relaxed_in": "r²SCAN", "starting_structure": "a calculated one from the Open Quantum Materials Database"}, "ground_state": {"method": "r²SCAN", "program": "dft", "energy_above_hull_meV_per_atom": 97, "band_gap_eV": 0.71, "magnetic_order": "none"}, "notes_on_the_results": {"notes": ["The gap with spin–orbit coupling is HSE06's, less the 0.01 eV that the coupling takes from the gap in r²SCAN on this structure."]}, "run_times": {"this_property": ["HSE06 single point with band energies (4 atoms, 7×7×7 k-mesh, bands at 4 k-points): 12 s on 16 vCPUs (Intel Xeon).", "r²SCAN+SOC single point with band energies (4 atoms, 7×7×7 k-mesh, with a search for the band edges over many further k-points): 15 s on 4 vCPUs (Intel Xeon).", "Together these used 4.2 vCPU-minutes.", "Of these, the runs added for a study of the band edges with spin–orbit coupling (methods run: r²SCAN+SOC) used 60 vCPU-seconds.", "A calculation may also rest on runs that weren't added for it."]}}